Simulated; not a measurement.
{"formula": "RbLaO2", "space_group": "R-3m", "property": "lattice thermal conductivity", "of": {"temperature_K": 300}, "method": {"name": "the phonons' Boltzmann equation with three-phonon, four-phonon and isotope scattering, and wave-like tunnelling between branches, on forces from r²SCAN", "program": "The DFT code, phono3py 4.13 and FourPhonon 1.3, with our own scripts for the force constants", "known_error": "In our test of r²SCAN near 300 K on 44 crystals that are bonded in three dimensions, it lay typically 13% above single crystals' measured values and 50% above polycrystals', and one in ten was off by a factor of 2."}, "notes": ["The conductivity is a mean over directions, for the perfect lattice as it is at 0 K, whether or not that survives to this temperature.", "The force constants were fitted to the forces in 108 randomly displaced supercells, with Born charges found by perturbation theory with r²SCAN.", "The strongest bonds set the cubic forces' share, which says little of a loosely held atom.", "The carriers' medians are weighted by the heat that each mode carries, and that of the free path needn't be the product of the other two. These medians follow whichever modes still carry the heat, so more scattering can raise them.", "The carriers' speed along a direction is only its part that way, and the figures that name no direction are of the mean.", "Branches are counted from the lowest at each wavevector.", "The phonons' mesh has 3,969 wavevectors, and a listed mode's share of the heat is that of all its equivalent wavevectors together. The modes nearest Γ also stand for the longer waves that the mesh misses, so their shares, and those of the lowest frequencies, depend on the mesh.", "Tunnelling between branches is in the conductivity, and is left out of the shares of the heat and of the medians.", "The grains' walls are taken to scatter every phonon. The values by axis within one grain have the bulk crystal's tunnelling.", "Wavevectors q are in the reciprocal axes of the conventional cell.", "The remaining notes are on the crystal's structure and ground state.", "The gap in r²SCAN is typically 20 to 30% too narrow, by our tests."], "structure": {"cell": {"a": 3.738, "c": 19.607}, "sites": [["Rb", "3a", 0, 0, 0], ["La", "3b", 0, 0, 0.5], ["O", "6c", 0, 0, 0.2275]], "relaxed_in": "r²SCAN", "starting_structure": "a measured one from the Crystallography Open Database"}, "values": {"conductivity_W_per_m_K": 4.4, "conductivity_by_axis_W_per_m_K": {"a": 5.5, "b": 5.5, "c": 2.4}, "isotopically_pure_conductivity_W_per_m_K": 4.4, "conductivity_in_100_nm_grains_W_per_m_K": 3.6, "conductivity_by_axis_within_one_100_nm_grain_W_per_m_K": {"a": 4.5, "b": 4.5, "c": 1.8}, "frequency_below_which_heat_is_carried_in_100_nm_grains_cm-1": {"50%": 86, "90%": 189}, "percent_of_heat_by_the_lowest_three_branches_in_100_nm_grains": 46, "lattice_thermal_diffusivity_mm2_per_s": 2.3, "isochoric_heat_capacity_MJ_per_m3_K": 1.9, "heat_carriers": {"median_free_path_nm": 11, "median_speed_km_per_s": 2.4, "median_lifetime_ps": 5.5, "percent_of_heat_capacity_that_carries_half_the_heat": 5.3}, "heat_carriers_along_the_best_direction": {"median_speed_km_per_s": 2.0, "median_lifetime_ps": 5.1, "percent_of_heat_capacity_that_carries_half_the_heat": 3.2}, "heat_carriers_along_the_worst_direction": {"median_speed_km_per_s": 1.5, "median_lifetime_ps": 9.3, "percent_of_heat_capacity_that_carries_half_the_heat": 0.71}, "frequency_below_which_heat_is_carried_cm-1": {"50%": 78, "90%": 161}, "percent_of_heat_by_frequency_cm-1": {"0 to 50": 30, "50 to 100": 39, "100 to 150": 20, "150 to 200": 4, "200 to 250": 2, "250 to 300": 2, "over 300": 3}, "percent_of_heat_by_branch": {"1": 11, "2": 25, "3": 17, "4": 13, "5": 19, "6": 7, "7 to 12": 8}, "modes_that_carry_the_most_heat": [{"branch": 3, "at": "q = (1/21, 0, 0)", "equivalent_wavevectors": 6, "frequency_cm-1": 26, "speed_km_per_s": 5.1, "lifetime_ps": 44, "percent_of_heat": 3.6}, {"branch": 2, "at": "q = (1/21, 0, 0)", "equivalent_wavevectors": 6, "frequency_cm-1": 15, "speed_km_per_s": 3.0, "lifetime_ps": 100, "percent_of_heat": 2.9}, {"branch": 1, "at": "q = (1/21, 0, 1/3)", "equivalent_wavevectors": 6, "frequency_cm-1": 19, "speed_km_per_s": 2.6, "lifetime_ps": 65, "percent_of_heat": 1.4}, {"branch": 2, "at": "q = (1/21, 0, 1/3)", "equivalent_wavevectors": 6, "frequency_cm-1": 22, "speed_km_per_s": 2.8, "lifetime_ps": 56, "percent_of_heat": 1.4}, {"branch": 2, "at": "q = (0, 1/21, 1/3)", "equivalent_wavevectors": 6, "frequency_cm-1": 22, "speed_km_per_s": 2.8, "lifetime_ps": 50, "percent_of_heat": 1.3}, {"branch": 1, "at": "q = (1/21, 0, 0)", "equivalent_wavevectors": 6, "frequency_cm-1": 11, "speed_km_per_s": 2.1, "lifetime_ps": 73, "percent_of_heat": 1.0}, {"branch": 3, "at": "q = (0, 1/21, 1/3)", "equivalent_wavevectors": 6, "frequency_cm-1": 32, "speed_km_per_s": 4.3, "lifetime_ps": 17, "percent_of_heat": 1.0}, {"branch": 3, "at": "q = (1/21, 1/21, 1/3)", "equivalent_wavevectors": 12, "frequency_cm-1": 46, "speed_km_per_s": 3.9, "lifetime_ps": 8.9, "percent_of_heat": 0.7}], "heat_capacity_weighted_anharmonic_linewidth_percent_of_frequency": 3.2, "cubic_forces_at_classical_thermal_displacements_percent_of_harmonic": 19, "four_phonon_percent_of_heat_carrying_phonons_scattering": 14, "tunnelling_percent_of_conductivity": 4}, "ground_state": {"method": "r²SCAN", "program": "dft", "energy_above_hull_meV_per_atom": 0, "magnetic_order": "none"}, "notes_on_the_results": {"notes": ["The conductivity would be 20% higher without four-phonon scattering, and 4% lower in the relaxation-time approximation.", "Our own correction for the longest sound waves, which phono3py's mesh samples poorly, gives 6% of the conductivity.", "Tunnelling isn't calculated again for the mean values without four-phonon scattering, with one isotope of each element and in grains, but is held at 0.16 W/(m K).", "By the fitted force constants, the lowest optical mode at Γ is 63 cm⁻¹, moving the atoms mostly perpendicular to c, with 66% of its kinetic energy on Rb and 31% on La; and the lowest mode of the waves that double the cell, at q = (0, 0, 3/2), is 41 cm⁻¹, moving the atoms mostly perpendicular to c, with 87% of its kinetic energy on La and 13% on O.", "A separate calculation of its harmonic spectrum, by frozen waves, found no imaginary mode at its own wavevectors."]}, "run_times": {"this_property": ["Drawing of randomly displaced supercells: 1 s on 4 vCPUs (AMD EPYC).", "r²SCAN single point, 110 runs: from 8 s (16 atoms, 2×2×2 k-mesh) to 41 s (32 atoms, 12 k-points) on 4 vCPUs (AMD EPYC), summing to 30 min.", "r²SCAN single point, 2 runs (32 atoms, 18 k-points): 14 to 18 s each on 16 vCPUs (AMD EPYC).", "r²SCAN DFPT permittivity and Born charges with their ground state (4 atoms, 108 k-points, further k-points of its own for the field's response): 9 s on 4 vCPUs (AMD EPYC).", "phono3py and FourPhonon, phonon Boltzmann transport with three-phonon scattering and randomly sampled four-phonon processes, after a fit of force constants to given forces (4 atoms, 3,969 three-phonon q-points): 4.0 min on 16 vCPUs (Intel Xeon).", "Together these used 3.2 vCPU-hours."]}}